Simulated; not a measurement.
{"formula": "Rb2KEuF6", "space_group": "P2_1/c", "property": "electric field gradients and quadrupole couplings", "method": {"name": "r²SCAN", "program": "dft", "known_error": "In our tests on 74 crystals, none a known magnet or with a U, 83 quadrupole couplings lay typically 10% from the measured ones, but small ones can be far off, and in four salts with nearly degenerate d orbitals Fe's Mössbauer splittings were mostly 1.6 to 3 times too large."}, "notes": ["The gradients are for atoms at rest. Vzz is the tensor's principal value of largest size. A coupling is the size of eQVzz/h, for the isotope's tabulated quadrupole moment Q (Stone, IAEA, INDC(NDS)-0833, 2021). A site's number counts its element's sites in the structure's order.", "Spin–orbit coupling is left out, which can move the gradients at and beside Eu. In our tests it moved some heavy elements' by next to nothing, and Bi's in Bi₂Se₃ by over half.", "The gradients are those of the magnetic state, whose order, uneven filling of the orbitals or slight distortion can give a site a gradient or an asymmetry that the structure's symmetry forbids. Where it makes a site's atoms differ, the largest is given. An NQR line leaves out the hyperfine field of that order, which would split it.", "The remaining notes are on the crystal's structure and ground state.", "r²SCAN puts Eu's filled 4f levels too high, which narrows the gap of a compound of divalent Eu or closes it, and its volume can be 5% too small. It also binds trivalent Eu too weakly, by about 0.6 eV for each Eu atom beyond its usual error, in our test against measurement.", "Beside the open 4f shell of trivalent Ce, Eu or Yb, the gap in r²SCAN usually opens at the 4f levels, and was 4 to 8 times too narrow in our tests on five oxides.", "r²SCAN can choose the wrong magnetic order, or give one to a crystal that really has none."], "caution": "The crystal's structure or ground state is in some doubt; see the notes after the results.", "values": {"sites": {"Rb": {"Vzz_1e21_V_per_m2": -2.82, "asymmetry": 0.7, "isotope": "87Rb", "quadrupole_coupling_size_MHz": 9.1, "highest_NQR_line_MHz": 4.91}, "K": {"Vzz_1e21_V_per_m2": -0.64, "asymmetry": 0.36, "Vzz_axis": "at 41° to its shortest bond (to F)", "isotope": "39K", "quadrupole_coupling_size_MHz": 0.936, "highest_NQR_line_MHz": 0.478}, "Eu": {"Vzz_1e21_V_per_m2": null}, "F1": {"Vzz_1e21_V_per_m2": 0.79, "asymmetry": 0.7}, "F2": {"Vzz_1e21_V_per_m2": 0.91, "asymmetry": 0.64}, "F3": {"Vzz_1e21_V_per_m2": 1.05, "asymmetry": 0.17}}}, "structure": {"cell": {"a": 6.553, "b": 6.703, "c": 11.236, "beta": 124.84}, "sites": [["Rb", "4e", 0.2314, 0.0459, 0.7476], ["K", "2a", 0, 0, 0], ["Eu", "2d", 0.5, 0, 0.5], ["F", "4e", 0.1817, 0.1905, 0.451], ["F", "4e", 0.2519, 0.7353, 0.441], ["F", "4e", 0.3716, 0.0471, 0.2708]], "relaxed_in": "r²SCAN", "starting_structure": "a guess, made by putting other elements into another crystal's structure, and relaxing or resizing it with learned potentials"}, "ground_state": {"method": "r²SCAN", "program": "dft", "energy_above_hull_meV_per_atom": 21, "magnetic_order": "ferromagnetic", "kind_of_order_is_decided_in_this_method": false}, "notes_on_the_results": {"notes": ["In 10²¹ V/m², Vzz comes out as +4.45 (asymmetry 0.18) at Eu. That isn't given as a value, since the f shell isn't half full, and this calculation can't be relied on for which of its orbitals are filled.", "The remaining notes are on the crystal's structure and ground state.", "Its Eu has a moment of about 6 μB, which marks it as trivalent, or nearly so. The real trivalent ion has no moment in its ground state, since its orbital moment, which is left out here, cancels its spin. r²SCAN also puts its one empty majority-spin 4f level at or just above the Fermi level, which closes any real gap or makes it far too narrow.", "The magnetic order is undecided, since the lowest states are too close to rank with confidence."]}, "run_times": {"this_property": ["r²SCAN single point with electric field gradients (20 atoms, 100 k-points, spin-polarised): 57 s on 16 vCPUs (AMD EPYC)."]}}